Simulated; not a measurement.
{"series": "Knocking Si, kicked with any ligands of its own, off Si₀.₅Ge₀.₅(100)-(2×1), with one H on each dimer atom, along the normal, after a modification (1 in the cell, or 0.8 per nm²)", "what_changes": "the modifier, and with it the site", "about": "These values are gathered from the members' own records, and the series may have further members that aren't given here. A pair of members is compared in the methods that have both. The methods disagree on it if two put it in opposite orders, each by more than any stated margin, and it's otherwise too close to tell if one is within that margin. Signs are counted likewise. A percentage is null where the mean size is within the margin. Agreement between methods doesn't show that they're right.", "quantities": [{"quantity": "the least kick that takes it off, in eV", "methods_and_checks": ["Molecular dynamics in r²SCAN in VASP, on few k-points, with each threshold found to within 3%. Where surfaces are compared, each has one site, chosen for its few bonds to the host, and beside a foreign atom if any is. It needn't be the easiest site. A group's atoms all get the same velocity, and the threshold for a recoil of just one of them could be quite different. A sample was searched again in other functionals. Three thresholds in r²SCAN were checked against electron-beam damage. A threshold's largest part is the energy to free an atom, which was checked by 24 elements' cohesive energies, without zero-point or spin–orbit terms. In r²SCAN those are a mean of 0.36 eV (6%) off, and the differences between elements 0.51 eV (25%), of which 94% have the right sign. The three thresholds meet the marks that were set beforehand, and those differences miss theirs, of 20%. Neither check has a surface of this sort, so it's unchecked."], "members": [{"member": "H replaced by Cl: SiCl from atom 68, with 3 bonds to Ge", "r²SCAN": 7.84}, {"member": "H replaced by F: SiF from atom 70, with 3 bonds to Ge and Si", "note": "After a weaker kick it comes back while moving fast sideways, and might then bounce off.", "r²SCAN": 8.3}, {"member": "added HCl: SiH₂ from atom 70, with 2 bonds to Si", "r²SCAN": 6.04}, {"member": "added HF: SiHF from atom 70, with 2 bonds to Si", "r²SCAN": 6.75}, {"member": "added O: SiH from atom 70, with 3 bonds to Ge, O and Si", "r²SCAN": 11.5}]}, {"quantity": "the frozen removal energy, in eV", "methods_and_checks": ["In VASP, on few k-points. The energy to take the kicked atoms far away with every atom frozen, theirs and the slab's, as single points on the r²SCAN structure. The slab and the free atoms are each neutral, and each the lowest that a few starting spins led to. The other methods start from r²SCAN's electronic states, and only rVV10 has long-range dispersion. Nothing relaxes, so it's more than a desorption energy. It can't be measured."], "members": [{"member": "H replaced by Cl: SiCl from atom 68, with 3 bonds to Ge", "r²SCAN": 5.85, "r²SCAN+rVV10": 6.07, "PBEsol": 5.8, "RPBE": 4.94, "HSE06": 5.92}, {"member": "H replaced by F: SiF from atom 70, with 3 bonds to Ge and Si", "r²SCAN": 6.26, "r²SCAN+rVV10": 6.43, "PBEsol": 6.23, "RPBE": 5.48, "HSE06": 6.32}, {"member": "added HCl: SiH₂ from atom 70, with 2 bonds to Si", "r²SCAN": 5.13, "r²SCAN+rVV10": 5.32, "PBEsol": 5.11, "RPBE": 4.41, "HSE06": 5.09}, {"member": "added HF: SiHF from atom 70, with 2 bonds to Si", "r²SCAN": 4.54, "r²SCAN+rVV10": 4.75, "PBEsol": 4.44, "RPBE": 3.75, "HSE06": 4.47}, {"member": "added O: SiH from atom 70, with 3 bonds to Ge, O and Si", "r²SCAN": 8.25, "r²SCAN+rVV10": 8.4, "PBEsol": 8.11, "RPBE": 7.12, "HSE06": 8.44}], "agreement": {"margin": 0.1, "all methods": {"on_each_member's_sign": {"agree": 5, "disagree": 0}, "on_each_pair's_order": {"agree": 10, "disagree": 0}}, "r²SCAN+rVV10 against r²SCAN": {"on_each_member's_sign": {"agree": 5, "disagree": 0}, "on_each_pair's_order": {"agree": 10, "disagree": 0}, "mean_difference": 0.188, "mean_absolute_difference_as_percent_of_the_mean_size": 3.1, "mean_absolute_difference_in_changes_between_members_as_percent_of_their_mean_size": 2.1}, "PBEsol against r²SCAN": {"on_each_member's_sign": {"agree": 5, "disagree": 0}, "on_each_pair's_order": {"agree": 10, "disagree": 0}, "mean_difference": -0.068, "mean_absolute_difference_as_percent_of_the_mean_size": 1.1, "mean_absolute_difference_in_changes_between_members_as_percent_of_their_mean_size": 3.6}, "RPBE against r²SCAN": {"on_each_member's_sign": {"agree": 5, "disagree": 0}, "on_each_pair's_order": {"agree": 10, "disagree": 0}, "mean_difference": -0.866, "mean_absolute_difference_as_percent_of_the_mean_size": 14.4, "mean_absolute_difference_in_changes_between_members_as_percent_of_their_mean_size": 11.1}, "HSE06 against r²SCAN": {"on_each_member's_sign": {"agree": 5, "disagree": 0}, "on_each_pair's_order": {"agree": 10, "disagree": 0}, "mean_difference": 0.042, "mean_absolute_difference_as_percent_of_the_mean_size": 1.4, "mean_absolute_difference_in_changes_between_members_as_percent_of_their_mean_size": 7.4}}}]}